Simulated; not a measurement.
{"formula": "Cu2O", "space_group": "Pn-3m", "property": "a dopant's or impurity's charge states, levels and formation energy", "of": {"defect": "K on Cu's site"}, "series": ["Guests on Cu's site in Cu2O (Pn-3m)", "K on Cu's site in different crystals"], "results": {"r²SCAN": {"method": {"name": "r²SCAN supercell at one k-point, searched from several starting structures in PBEsol, corrected for its size, and set against HSE06's band edges, with the energies of the states that are stable or nearly so from a larger supercell of 120 atoms", "program": "VASP 6.6.1 for the supercells and the alignment of the band edges, and our DFT code for the host's permittivities, gap in HSE06 and competing phases, with our own scripts for the search, the relaxations and the size correction", "known_error": "As it's run here, against 16 measured levels of s and p elements on a site (12 in Si or Ge), this method was 0.09 eV off on average, or 7% of the gap (34% at worst), where guessing mid-gap is 31% off. That passed our mark. It gave no value for 2 more. The tests of the method as it's run here weren't blind: the calculation, and our rules for which values count, were refined after results on those cases had been seen, though nothing was fitted to them. Formation energies were checked only for 8 interstitial 3d metals in Si, and were 0.43 eV (16%) from measured ones on average, and mostly too low.", "formation_energies": "They are VASP's, all shifted by under 0.01 eV, which is our DFT code's difference from it on single points at a charge of 0, each with its own elements. That is because VASP's PAW files here are lighter."}, "values": {"host_band_gap_in_HSE06_eV": 2.03, "stable_charges": [0], "transition_levels": [], "formation_energy_with_fermi_level_at_valence_band_top_eV": {"0": 0.92}, "formation_energy_with_fermi_level_in_mid_gap_eV": 0.92, "growth_for_these_energies": {"favours_the_defect": "most", "chemical_potentials_from_elements_at_0_K_eV": {"K": -1.73, "Cu": 0.0}, "in_equilibrium_with": ["the phases into which the crystal would decompose, in its place", "elemental Cu", "solid CuO from the Materials Project", "solid KCu₂O₂ (structure by analogy)"]}}, "bader_charges": {"method": "Bader's partition of r²SCAN's density in our DFT code, on VASP's structures and spins, in units of e. They are usually much smaller than formal charges.", "by_the_cell's_charge": {"0": {"guest": 0.78, "atom_that_it_replaces": 0.57, "nearest_neighbours": [{"element": "O", "count": 2, "mean_charge": -1.16, "in_the_perfect_crystal": -1.15}]}}}, "second_code": {"method": "Our DFT code repeated the stable states in r²SCAN as single points on VASP's structures and spins, with its own PAW files and its own energies of the elements. It then searched each for a lower electronic state, with the spin free and the atoms held. The structures, the band edges, any change in a larger supercell and any hydrogen-like estimate are taken from the first calculation, so those aren't checked.", "formation_energy_from_the_elements_in_mid_gap": {"VASP_eV": -0.81, "dft_eV": -0.81, "difference_as_percent": 0.2}, "search_by_charge": {"0": "It found no state more than 0.05 eV lower."}}}, "HSE06": {"method": {"name": "HSE06 supercell at one k-point, with the atoms relaxed from where r²SCAN left them after a search in PBEsol, and corrected for its size, with r²SCAN's changes of energy in a larger supercell of 120 atoms", "program": "Our DFT code, after the semilocal runs in VASP 6.6.1, with our own scripts for the search, the relaxations and the size correction", "known_error": "As it's run here, against 18 measured levels of s and p elements on a site (13 in Si or Ge), this method was 0.08 eV off on average, or 9% of the gap (36% at worst), and mostly too high, where guessing mid-gap is 32% off. That passed our mark. The tests of the method as it's run here weren't blind: the calculation, and our rules for which values count, were refined after results on those cases had been seen, though nothing was fitted to them."}, "values": {"host_band_gap_eV": 2.03, "stable_charges": [0], "transition_levels": []}}, "DD-RSH-CAM": {"method": {"name": "DD-RSH-CAM supercell at one k-point, with the atoms relaxed from where r²SCAN left them after a search in PBEsol, and corrected for its size, with r²SCAN's changes of energy in a larger supercell of 120 atoms", "program": "Our DFT code, after the semilocal runs in VASP 6.6.1, with our own scripts for the search, the relaxations and the size correction", "known_error": "As it's run here, against 16 measured levels of s and p elements on a site (13 in Si or Ge), this method was 0.10 eV off on average, or 10% of the gap (42% at worst), and mostly too high, where guessing mid-gap is 31% off. That passed our mark. It gave no value for 2 more. The tests of the method as it's run here weren't blind: the calculation, and our rules for which values count, were refined after results on those cases had been seen, though nothing was fitted to them."}, "values": {"host_band_gap_eV": 2.34, "stable_charges": [0], "transition_levels": []}}}, "agreement": "The functionals r²SCAN, HSE06 and DD-RSH-CAM agree that this defect stays neutral, with no donor or acceptor level. These results aren't independent: the hybrids start from r²SCAN's structures and spins, or from each other's, and try no other charge, and r²SCAN takes HSE06's band edges.", "formation_energy_from_the_elements_in_mid_gap": {"about": "The guest comes from its element at 0 K, and any atom that it replaces returns to its own, so no compound limits their chemical potentials. The Fermi level is in the middle of HSE06's gap, and each method has its own lowest charge there. The elements have r²SCAN's structures and magnetic orders in each method, but for weak moments and moves worth under 0.05 eV, and any change that r²SCAN found in a larger supercell is added in each. Unless it's noted otherwise, the r²SCAN and rev-vdW-DF2 values are VASP's, shifted by our DFT code's difference from it on single points in r²SCAN. The HSE06 value comes from the same code and supercells as its levels, with no dispersion forces. The rev-vdW-DF2 value comes from single points in VASP on r²SCAN's structures and spins, at each charge within 0.5 eV of the lowest in r²SCAN. HSE06's and rev-vdW-DF2's formation energies haven't been checked against measurements.", "r²SCAN": {"program": "VASP, shifted towards our DFT code", "charge": 0, "energy_eV": -0.81}, "HSE06": {"program": "our DFT code", "charge": 0, "energy_eV": -0.31, "by_charge_with_fermi_level_at_valence_band_top_eV": {"0": -0.31}}, "rev-vdW-DF2": {"program": "VASP, shifted towards our DFT code", "charge": 0, "energy_eV": -0.69}, "agreement": {"on_the_sign": "they agree", "spread_eV": 0.5, "spread_as_percent_of_the_mean_size": 83}}, "explaining_quantities": {"about": "These are for the first supercell, and the charges that came out stable, except those whose energy is only an estimate. Each functional relaxes from the last one's structure, and stops once it's predicted to gain under 8 meV more (16 in r²SCAN, after its first step), so distances may be a few hundredths of an Å off its own minimum, or still the last one's. One k-point can split bonds that should be equal, by as much as 6% for a soft centre in a narrow gap, and so a splitting of that size doesn't show a real distortion. A guest's move off its site may be false too. Orbitals are Kohn–Sham ones at the supercell's one k-point, which misses the band edges, and count from that functional's own valence-band top with no correction for the cell's charge, so they aren't transition levels. The nearest atoms needn't all be bonded.", "host_band_edges_on_r²SCAN's_structure_with_the_mean_potentials_aligned": {"r²SCAN": {"valence_band_top_eV": 0.0, "conduction_band_bottom_eV": 0.79}, "HSE06": {"valence_band_top_eV": -0.82, "conduction_band_bottom_eV": 1.21}}, "host_static_permittivity_in_r²SCAN_principal_values": [9.2, 9.2, 9.2], "r²SCAN": {"moments_and_shares": "within VASP's atomic spheres", "nearest_atoms_of_the_replaced_atom_Å": {"O": [1.84, 1.84]}, "by_charge": {"0": {"nearest_atoms_Å": {"O": [2.4, 2.4, 2.99]}, "guest_off_its_site_Å": 0.48, "largest_move_of_a_host_atom_Å": 0.52, "the_cell's_moment_μB": 0, "highest_filled_orbital": {"eV": -0.1, "percent_on_the_guest": 0}, "lowest_empty_orbital": {"eV": 1.21, "percent_on_the_guest": 1}}}}, "HSE06": {"moments_and_shares": "Hirshfeld's and Voronoi's, in our DFT code", "nearest_atoms_of_the_replaced_atom_Å": {"O": [1.84, 1.84]}, "by_charge": {"0": {"nearest_atoms_Å": {"O": [2.38, 2.4]}, "guest_off_its_site_Å": 0.08, "largest_move_of_a_host_atom_Å": 0.55, "the_cell's_moment_μB": 0, "highest_filled_orbital": {"eV": -0.11, "percent_on_the_guest": 0}, "lowest_empty_orbital": {"eV": 2.49, "percent_on_the_guest": 1}}}}, "DD-RSH-CAM": {"moments_and_shares": "Hirshfeld's and Voronoi's, in our DFT code", "nearest_atoms_of_the_replaced_atom_Å": {"O": [1.84, 1.84]}, "by_charge": {"0": {"nearest_atoms_Å": {"O": [2.37, 2.4]}, "guest_off_its_site_Å": 0.06, "largest_move_of_a_host_atom_Å": 0.55, "the_cell's_moment_μB": 0, "highest_filled_orbital": {"eV": -0.07, "percent_on_the_guest": 0}, "lowest_empty_orbital": {"eV": 2.85, "percent_on_the_guest": 1}}}}}, "structure": {"host": {"relaxed_in": "r²SCAN", "relaxed_by": "our DFT code", "origin_choice": 2, "cell": {"a": 4.247}, "sites": [["Cu", "4b", 0, 0, 0], ["O", "2a", 0.25, 0.25, 0.25]], "starting_structure": "a measured one from the Crystallography Open Database"}, "defect_in_r²SCAN": {"supercell_vectors_Å": [[0.0, -4.247, -8.493], [-8.493, 0.0, 4.247], [-4.247, 8.493, 0.0]], "the_16_nearest_atoms_from_the_guest_by_charge_Å": {"0": [["O", 1.76, 1.04, 1.25], ["O", -0.88, -1.67, -1.48], ["O", -2.73, 0.77, 0.97], ["Cu", -2.08, 2.16, -0.09], ["Cu", -2.0, -0.31, 2.29], ["O", -0.66, 2.83, -1.1], ["Cu", 0.63, 2.04, 2.25], ["Cu", 0.38, 2.02, -2.39], ["Cu", -1.91, -0.55, -2.46], ["Cu", -1.88, -2.64, -0.33], ["Cu", 0.34, -2.53, 2.16], ["Cu", 2.72, 1.99, 0.05], ["O", -0.7, -1.34, 3.1], ["Cu", 2.52, -0.31, -2.33], ["Cu", 2.7, -0.18, 2.17], ["Cu", 2.51, -2.49, -0.08]]}}}, "notes": {"on all the methods": ["Charges from +2 to −2 were calculated, in a supercell of 54 atoms whose images lie 9.5 Å apart. There, at one mean-value k-point, away from Γ, VASP relaxed 19 defect structures with PBEsol, and then, with r²SCAN, the best at each charge that the defect held. A relaxation stops, often at its first step in the second functional, once it is predicted to gain under 4 meV more in the first or 8 meV in the second (16 after its first step), and that gain is counted. One that runs out of steps may have up to 50 meV left. The size correction (after Kumagai and Oba) uses a static permittivity of 9.2. Of the structures in PBEsol, 4 began from random distortions, at a charge of 0. Where PBEsol left other forms near the best there, the lowest few were relaxed in r²SCAN too. That stage found no clearly lower state that is counted.", "An electron that might trap itself beside it wasn't sought.", "Only the nearest neighbours are listed, so longer bonds may be left out.", "Every value leaves out spin–orbit coupling, which in r²SCAN narrows the host's gap by 0.09 eV (11%).", "The host was relaxed with its symmetry kept. On a coarser k-mesh that both codes took, VASP's gap with the supercell's PAW files differs from our DFT code's in HSE06 by +0.007 eV (+0.4%), and in DD-RSH-CAM by +0.018 eV (+0.8%).", "DD-RSH-CAM's share of exact exchange comes from the electronic permittivity in r²SCAN, and wasn't made self-consistent. Fitted to the screening in the random-phase approximation on r²SCAN's bands, its inverse range is 1.37 Å⁻¹.", "The search can still miss a lower structure. In 91 settled defects of a random sample, twelve further random starting structures at each charge that they held lowered the least energy at some Fermi level by over 0.1 eV in 11, in r²SCAN's first supercell. The median of those falls was 0.4 eV (17% of the gap), and the largest 1.9 eV. Counting unstable charges too, 27 of 424 states fell by over 0.1 eV. This record's values include no such further random structures.", "To scale any error here, 0.1 eV is 4.9% of this crystal's gap in HSE06. The tests and other runs of ours that the methods' notes cite mostly used earlier builds of the programs."], "on r²SCAN": ["Aligned by the mean electrostatic potential, HSE06's valence-band top lies 0.82 eV below r²SCAN's, and its conduction-band bottom 0.42 eV above r²SCAN's, whose gap is 0.79 eV with the supercell's settings. Unless it is said below, a deep level stays put while those edges move, so its depth changes by that edge's shift.", "With r²SCAN, VASP also relaxed the states that are stable or nearly so in a larger supercell, of 120 atoms whose images lie 12.7 Å apart, and corrected them likewise. That changed their energies by −0.03 eV at 0. The results include those changes, while the structures are the first cell's. Any other charge takes the change of the nearest one that was repeated. Counting from the valence-band top, the first cell alone gave no level in the gap.", "The defect is neutral at every Fermi level, with no level in the gap.", "At a charge of 0, it has 2 O at 2.40 Å, where Cu had 2 O at 1.84 Å, and lies 0.5 Å off the site.", "These energies put the crystal 34 meV per atom above its competing phases of other formulas, so it is taken as level with them, which narrows the chemical potentials' range or fixes them.", "O₂ is taken as no richer than at 1000 K and 1 bar, and all else is at 0 K.", "The supercell's shape and volume were held, and the strain around this K reaches its images, so the formation energies may be too high or too low.", "The chemical potentials rest on energies at 0 K in r²SCAN, by our DFT code, of the elements, the host and any competing phases, each relaxed within its symmetry and searched for lower magnetic states in small cells. Those phases were picked from lists of known and predicted crystals by earlier calculations and learned potentials' estimates, so one may have been missed. Unmeasured cells that seem to be only the host with a little of the guest weren't counted.", "The potentials depend on a compound of which our lists have no measured structure. If it isn't really so stable, the defect would usually cost less."], "on HSE06": ["Our DFT code then relaxed the perfect cell and one of the defect's structures in HSE06, on the same lattice. The perfect cell's atoms moved by up to 0.01 Å, which gained 0.01 eV, and the defect's structures were given the same moves beforehand. The valence-band top is the perfect cell's highest level, moved by HSE06's step from its k-point to the true top, and the gap of 2.0 eV is HSE06's by our DFT code.", "At each structure's end our DFT code searched for a lower electronic state, with the net spin free. The atoms were held in that search, so it can miss a state that is lower only once they have moved. For the states that count it found none more than 0.03 eV lower.", "With r²SCAN, VASP also relaxed the states that are stable or nearly so in a larger supercell, of 120 atoms whose images lie 12.7 Å apart, and corrected them likewise. That changed their energies by −0.03 eV at 0. HSE06 wasn't run in that cell, and its energies at those charges are given the same changes. Any other charge takes the change of the nearest one that was repeated.", "The defect is neutral at every Fermi level, with no level found in the gap. No positive state was found to be stable in the gap. No negative state was found to be stable in the gap.", "Counting from the valence-band top, the study from r²SCAN's energies, in the same gap, has no level in the gap.", "At a charge of 0, it has 2 O at 2.39 Å, where Cu had 2 O at 1.84 Å.", "The defect's own relaxation in HSE06 gained 0.20 eV at 0."], "on DD-RSH-CAM": ["Our DFT code then relaxed the perfect cell and one of the defect's structures in DD-RSH-CAM, on the same lattice. The perfect cell's atoms moved by up to 0.01 Å, which gained 0.01 eV, and the defect's structures were given the same moves beforehand. The valence-band top is the perfect cell's highest level, moved by DD-RSH-CAM's step from its k-point to the true top, and the gap of 2.3 eV is DD-RSH-CAM's by our DFT code. DD-RSH-CAM's share of exact exchange falls from 100% at short range to 12% at long range, which is the inverse of the crystal's electronic permittivity, and is half way between at 0.3 Å. In our tests DD-RSH-CAM gives Cu₂O its measured gap, but makes those of CuCl, CuBr and CuI 0.5 to 0.8 eV too wide.", "At each structure's end our DFT code searched for a lower electronic state, with the net spin held, since that search didn't finish in the perfect cell. The atoms were held in that search, so it can miss a state that is lower only once they have moved. For the states that count it found none more than 0.03 eV lower.", "With r²SCAN, VASP also relaxed the states that are stable or nearly so in a larger supercell, of 120 atoms whose images lie 12.7 Å apart, and corrected them likewise. That changed their energies by −0.03 eV at 0. DD-RSH-CAM wasn't run in that cell, and its energies at those charges are given the same changes. Any other charge takes the change of the nearest one that was repeated.", "The defect is neutral at every Fermi level, with no level found in the gap. No positive state was found to be stable in the gap. No negative state was found to be stable in the gap.", "Counting from the valence-band top, the study from r²SCAN's energies, in HSE06's gap of 2.0 eV, has no level in the gap.", "At a charge of 0, it has 2 O at 2.39 Å, where Cu had 2 O at 1.84 Å.", "The defect's own relaxation in DD-RSH-CAM gained 0.35 eV at 0."]}, "run_times": ["HSE06 single point, with a search for lower states, in our DFT code (54 atoms): 329 s on 8 vCPUs (AMD EPYC).", "HSE06 relaxation, with a search for lower states, in our DFT code, 2 runs (54 atoms): 165 to 1,026 s each on 8 vCPUs (AMD EPYC, Intel Xeon).", "HSE06 band edges of the host in our DFT code (6 atoms): 7 s on 16 vCPUs (AMD EPYC).", "DD-RSH-CAM single point, with a search for lower states, in our DFT code (54 atoms): 2,139 s on 8 vCPUs (AMD EPYC).", "DD-RSH-CAM relaxation, with a search for lower states, in our DFT code, 2 runs (54 atoms): 234 to 614 s each on 8 vCPUs (AMD EPYC).", "DD-RSH-CAM band edges of the host in our DFT code (6 atoms): 8 s on 16 vCPUs (AMD EPYC).", "HSE06 single point of a reference in our DFT code, 2 runs (1 atoms): 16 to 38 s each on 8 vCPUs (AMD EPYC).", "r²SCAN single point, with a search for lower states, in our DFT code, 2 runs (54 atoms): 29 to 105 s each on 8 vCPUs (AMD EPYC, Intel Xeon).", "r²SCAN single point of a reference in our DFT code, 2 runs (1 atoms): 4 s each on 8 vCPUs (AMD EPYC)."]}